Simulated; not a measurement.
{"formula": "ErAgS2", "space_group": "I4_1md", "property": "band gap", "method": {"name": "HSE06, without phonons or spin–orbit coupling", "program": "our DFT code", "known_error": "In our tests on 80 compounds of Cu or Ag, HSE06 missed the measured gap by 0.35 eV on average, and was usually too narrow."}, "notes": ["Real 4f levels can lie within the gap, and absorb light below it.", "Coordinates of k are in the reciprocal axes of the conventional cell.", "The remaining notes are on the crystal's structure and ground state.", "A real form can lie above another if it is made at high pressure or temperature. DFT can also misrank two forms, as r²SCAN puts rutile above anatase, and hcp Co above bcc.", "Er is calculated as trivalent, with its 4f electrons held in the core, so their moment and levels are left out. Its PAW file is pslibrary's, regenerated with an added f projector that was set by agreement with VASP."], "structure": {"cell": {"a": 5.374, "c": 11.9}, "sites": [["Ag", "4a", 0, 0, 0], ["Er", "4a", 0, 0, 0.462], ["S", "4a", 0, 0, 0.2318], ["S", "4a", 0, 0, 0.6878]], "relaxed_in": "r²SCAN", "starting_structure": "a calculated one from the Materials Project"}, "values": {"band_gap_eV": 1.89, "gap_type": "indirect", "valence_top_at": "zone-boundary point k = (0.5, 0.5, 0)", "conduction_bottom_at": "Γ", "least_direct_gap_eV": 3.16, "least_direct_gap_at": "Γ"}, "ground_state": {"method": "r²SCAN", "program": "our DFT code", "energy_above_hull_meV_per_atom": 18, "band_gap_eV": 1.32, "magnetic_order_without_4f_moments": "none"}, "notes_on_the_results": {"notes": ["The remaining notes are on the crystal's structure and ground state.", "The crystal lies 18 meV per atom above another structure of this formula, one built by analogy in space group Pnma."]}, "run_times": {"this_property": ["Our DFT code, HSE06 single point with band energies (8 atoms, 75 k-points, bands at 3 k-points): 61 s on 16 vCPUs (AMD EPYC)."]}}